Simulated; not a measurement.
{"formula": "Sr2Cr3O8", "space_group": "P-1", "property": "quasiparticle band gap", "method": {"name": "G₀W₀ from r²SCAN, without phonons or spin–orbit coupling, but for the values that name the coupling", "program": "VASP 6.6.1", "known_error": "In our tests on 16 magnetic insulators of 3d metals, G₀W₀ from r²SCAN missed the measured gap, mostly an optical one, by 0.35 eV on average and by 1.1 at worst, and was usually too narrow."}, "notes": ["The d orbitals of Cr are filled as in the ground state, but neither r²SCAN nor G₀W₀ has a U.", "The least direct gap is taken within one spin.", "VASP gives the quasiparticle levels, in the ground state's magnetic order, and our own scripts extrapolate them in k-points and basis and interpolate them between k-points.", "Coordinates of k are in the reciprocal axes of the conventional cell.", "The remaining notes are on the crystal's structure and ground state.", "r²SCAN+U can choose the wrong magnetic order, or give one to a crystal that really has none.", "With a U, an order of the d orbitals can distort a crystal far more than it really does."], "caution": "Some of these results are doubtful; see the notes after them.", "structure": {"cell": {"a": 5.065, "b": 5.984, "c": 6.46, "alpha": 63.52, "beta": 72.38, "gamma": 89.98}, "sites": [["Sr", "2i", 0.1762, 0.7194, 0.5519], ["Cr", "1a", 0, 0, 0], ["Cr", "2i", 0.4895, 0.2609, 0.9973], ["O", "2i", 0.1106, 0.6963, 0.1743], ["O", "2i", 0.1231, 0.121, 0.1923], ["O", "2i", 0.4017, 0.0902, 0.8114], ["O", "2i", 0.4806, 0.5845, 0.796]], "relaxed_in": "r²SCAN+U (U = 1 eV on Cr)", "starting_structure": "a guess, made by putting other elements into a known structure and scaling its cell"}, "values": {"band_gap_eV": 1.05, "gap_type": "indirect, but nearly direct", "valence_top_at": "near k = (0.24, 0.36, −0.19)", "conduction_bottom_at": "zone-boundary point k = (0.5, 0, 0)", "least_direct_gap_eV": 1.07, "least_direct_gap_at": "zone-boundary point k = (0.5, 0, 0)", "numerical_error_eV": 0.12, "band_gap_with_spin_orbit_eV": 1.05, "band_gap_in_r²SCAN_eV": 0.37, "distance_between_the_two_spins'_valence_tops_eV": 1.88, "distance_between_the_two_spins'_conduction_bottoms_eV": 1.5, "quasiparticle_weight_at_valence_top": 0.64, "quasiparticle_weight_at_conduction_bottom": 0.65}, "ground_state": {"method": "r²SCAN+U", "program": "our DFT code", "energy_above_hull_meV_per_atom": 85, "band_gap_eV": 0.6, "magnetic_order": "ferromagnetic", "kind_of_order_is_decided_in_this_method": false}, "notes_on_the_results": {"notes": ["Both edges belong to the majority spin.", "Other k-points, in another valley or along a flat band, lie so near an edge in energy that whether the gap is direct is too close to tell.", "The valence top of the majority spin lies 1.88 eV above the other spin's, and the conduction bottom of the majority spin lies 1.50 eV below the other spin's. The two bottoms lie 1.86 eV apart in r²SCAN+U and 1.64 eV apart in r²SCAN.", "By their charge within the atoms' spheres, at the nearest k-points that were calculated, the states at the top are 59% Cr d and 28% O p, and those at the bottom 62% Cr d and 22% O p. Those at the other spin's bottom are 76% Cr d. In these runs r²SCAN's own gap is 0.37 eV. The electrons' permittivity ε∞, in the RPA on r²SCAN's orbitals, is 6.1 on the finest mesh, and 7.0 on the one before. The quasiparticles' weights Z are 0.64 at the top and 0.65 at the bottom.", "Convergence: meshes of 8 and 12 k-points, with the screening and the empty bands cut off at 100 eV, put the two edge states 1.11 eV apart. Extrapolating the mesh changes that by −0.06 eV, and extrapolating the basis by 0.00 eV. These steps are numerical, and only their sum is G₀W₀'s gap. The basis's effect was found on a coarse mesh, with cutoffs of up to 340 eV, and carried to these states by a fit on their orbitals. The gap's numerical error is about ±0.12 eV, mostly from the k-mesh. The error of the conduction bottoms' distance is about ±0.09 eV.", "With spin–orbit coupling and the spins along c, the gap is 1.05 eV and the two spins' conduction bottoms lie 1.49 eV apart. The shifts are those of like states in self-consistent r²SCAN+U, at the edges' k-points and others near them in energy. That run has a U of 4 eV, starts from the collinear filling of the d orbitals, and tries no other.", "The remaining notes are on the crystal's structure and ground state.", "The crystal's relaxation began in space group C2/m with 13 atoms in the primitive cell, and didn't keep that symmetry.", "The magnetic order is undecided, since the lowest states are too close to rank with confidence.", "The gap depends on the order: in r²SCAN+U and on the same k-points, another state, with opposed spins and no net moment, has a gap that is 0.16 eV wider."]}, "run_times": {"this_property": ["Our DFT code, r²SCAN+U single point with band energies (13 atoms, 240 k-points, bands at 5 k-points, spin-polarised): 10 s on 16 vCPUs (AMD EPYC)."]}}